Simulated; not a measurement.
{"formula": "GeTe", "space_group": "R3m", "property": "point defect", "of": {"defect": "interstitial Te"}, "method": {"name": "HSE06 supercell at one k-point, with the atoms relaxed from where r²SCAN+rVV10 left them after a search in PBEsol, and corrected for its size, with r²SCAN+rVV10's changes of energy in a larger supercell of 100 atoms", "program": "VASP 6.6.1, with our DFT code for the band gap and the permittivities, and pydefect 0.10.1 for the correction", "known_error": "This sort of defect wasn't checked systematically, but donors' levels deeper than 0.1 eV were 0.3 eV from measured ones on average, and anion vacancies' 0.5 eV; those tests had no larger supercell and no relaxation in the hybrid."}, "notes": ["Charges from 0 to −2 were calculated, in a supercell of 50 atoms whose images lie 10.8 Å apart. There, at one mean-value k-point, away from Γ, VASP relaxed nine defect structures with PBEsol, and then, with r²SCAN+rVV10, the best at each charge that the defect held. A relaxation stops, often at its first step in the second functional, once it is predicted to gain under 4 meV more in the first or 8 meV in the second, and that gain is counted. One that runs out of steps may have up to 50 meV left. The size correction (after Kumagai and Oba) uses a static permittivity of 39 to 104 by axis.", "Only the nearest neighbours are listed, so longer bonds may be left out.", "The remaining notes are on the crystal's structure and ground state.", "A real form can lie above another if it is made at high pressure or temperature. DFT can also misrank two forms, as r²SCAN puts rutile above anatase, and hcp Co above bcc.", "Without spin–orbit coupling, a narrow gap in r²SCAN+rVV10 of a compound of Sb, Te, Hg or Tl can be too wide as well as too narrow."], "caution": "Some of these results are doubtful; see the notes after them.", "structure": {"cell": {"a": 4.172, "c": 10.81}, "sites": [["Ge", "3a", 0, 0, 0], ["Te", "3a", 0, 0, 0.4677]], "relaxed_in": "r²SCAN+rVV10", "starting_structure": "a calculated one from the Materials Project"}, "values": {"host_band_gap_eV": 0.73, "stable_charges": null, "transition_levels": null}, "ground_state": {"method": "r²SCAN+rVV10", "program": "our DFT code", "energy_above_hull_meV_per_atom": 24, "magnetic_order": "none"}, "notes_on_the_results": {"notes": ["VASP then relaxed the perfect cell and three of the defect's structures in HSE06, on the same lattice but without dispersion forces. The perfect cell's atoms moved by up to 0.01 Å, which gained 0.02 eV, and the defect's structures were given the same moves beforehand. The valence-band top is the perfect cell's highest level, moved by r²SCAN's step from its k-point to the true top, and the gap of 0.7 eV is HSE06's by our DFT code. These values leave out spin–orbit coupling, which narrows the ground state's gap by 0.08 eV.", "The study in r²SCAN has these doubts. A separate search, for the crystal's doping limits, found this defect lower in the first supercell, with a formation energy at the valence-band top of 4.24 eV at a charge of −2. So which charges are stable isn't settled, nor is any level or energy that this undercuts. The hybrid started only from its structures, so a level beside a charge of −2 isn't settled here either.", "With r²SCAN+rVV10, VASP also relaxed the states that are stable or nearly so in a larger supercell, of 100 atoms whose images lie 14.0 Å apart, and corrected them likewise. That changed their energies by −0.13 eV at 0, +0.08 eV at −1 and +0.15 eV at −2. HSE06 wasn't run in that cell, and its energies at those charges are given the same changes.", "The defect seems to be neutral at every Fermi level, with no level found in the gap. No positive state was found to be stable in the gap. No negative state was found to be stable in the gap (though the crossing (0/−2) lies only 0.19 eV inside the conduction band).", "Counting from the valence-band top, the study from r²SCAN+rVV10's energies, in the same gap, has no level in the gap. Not all of that study's levels are settled.", "At a charge of 0, it has 1 Te at 2.64 Å and 3 Ge at 2.76 to 2.81 Å, and one Te atom has moved 1.2 Å away from it.", "At a charge of −2 it can rearrange, but the best such structure that was found misses being stable by 0.38 eV where it comes nearest: it has 4 Ge at 2.73 to 2.87 Å and 4 Te at 3.08 to 3.17 Å.", "The defect's own relaxation in HSE06 gained 0.03 eV at 0, 0.03 eV at −1 and 0.06 eV at −2.", "No run was made at a positive charge, since the search stops where PBEsol shows no level of the defect's own for more holes, so such a state isn't ruled out.", "The remaining notes are on the crystal's structure and ground state.", "The crystal lies 24 meV per atom above another structure of this formula, one from Alexandria in space group R-3m, whose strongest bonds, judged by their lengths, form layers."]}, "run_times": {"this_property": ["Our DFT code, r²SCAN single point, 2 runs (2 atoms): 4 s (9×9×9 k-mesh) and 7 s (196 k-points) on 4 vCPUs (Intel Xeon).", "Our DFT code, r²SCAN single point with band energies, 4 runs (2 atoms): from 4 s (432 k-points, bands at 45 k-points) to 12 s (432 k-points, bands at 249 k-points) on 4 vCPUs, summing to 24 s.", "Our DFT code, HSE06 single point with band energies (2 atoms, 7×7×7 k-mesh, bands at 8 k-points): 24 s on 16 vCPUs (AMD EPYC).", "Our DFT code, r²SCAN DFPT Γ-point phonons, permittivity and Born charges with their ground state (2 atoms, 9×9×9 k-mesh, 18×18×18 k-mesh for the density and further k-points of its own for the field's response): 2.0 min on 4 vCPUs (AMD EPYC).", "pydefect, finite-size charge corrections, 10 runs: 2 to 3 s each on 4 vCPUs, summing to 23 s.", "Its runs, timed or not, include those on the perfect crystal, and the semilocal search for the defect's structures."]}}